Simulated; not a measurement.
{"formula": "MnIn5I7", "space_group": "Cm", "property": "Bader charges", "method": {"name": "r²SCAN+U+rVV10 (U = 1.7 eV on Mn), with Bader's analysis of the density", "program": "our DFT code", "known_error": "In our tests on over 100 crystals, our DFT code's and VASP's mean charges of an element differed by 0.01 e in the median, and by about 0.3 e at most, in perchlorates, where our DFT code's match a calculation with all the electrons."}, "notes": ["A Bader charge is not an oxidation state: in a salt it's usually smaller, and in an alloy it also counts how the atoms share the space.", "Our own script averages the atoms' charges, and gives any maximum of the density on a bond between two like atoms of a non-metal or metalloid to those atoms.", "The values leave out spin–orbit coupling.", "The remaining notes are on the crystal's structure and ground state.", "In our tests on five chlorides and bromides, the gap in r²SCAN with a U was up to 1.5 eV too narrow.", "With spin–orbit coupling a gap in r²SCAN+U+rVV10 is usually too narrow, so it needn't be nearer the real one than the gap without.", "r²SCAN+U+rVV10 can choose the wrong magnetic order, or give one to a crystal that really has none."], "caution": "The crystal's structure or ground state is in some doubt; see the notes after the results.", "structure": {"cell": {"a": 11.931, "b": 10.408, "c": 8.992, "beta": 102.19}, "sites": [["Mn", "2a", 0, 0, 0], ["In", "2a", -0.0135, 0, 0.5014], ["In", "4b", 0.1684, 0.3222, 0.9582], ["In", "4b", 0.1998, 0.216, 0.4608], ["I", "2a", 0.2051, 0, 0.9123], ["I", "2a", 0.7203, 0, 0.3196], ["I", "2a", 0.8258, 0, 0.7507], ["I", "4b", 0.5011, 0.1948, 0.6261], ["I", "4b", 0.4697, 0.2816, 0.1526]], "relaxed_in": "r²SCAN+U+rVV10 (U = 1.7 eV on Mn)", "starting_structure": "a calculated one from the Alexandria database"}, "values": {"mean_charges_e": {"Mn": 1.15, "In": 0.61, "I": -0.6}, "mean_basin_volumes_Å3": {"Mn": 15.9, "In": 33.2, "I": 48.9}}, "ground_state": {"method": "r²SCAN+U+rVV10", "program": "our DFT code", "energy_above_hull_meV_per_atom": 108, "magnetic_order": "ferromagnetic", "kind_of_order_is_decided_in_this_method": false}, "notes_on_the_results": {"notes": ["The basins leave out 4% of the cell, where the density is under 0.001 electrons per bohr³.", "The remaining notes are on the crystal's structure and ground state.", "The crystal's relaxation moved far from the starting structure.", "The magnetic order is undecided, since the lowest states are too close to rank with confidence. The spins lie 7.9 Å or more apart and hardly couple, so they would be paramagnetic at all but the lowest temperatures."]}, "run_times": {"this_property": ["Our DFT code, r²SCAN+U+rVV10 single point with Bader charges (13 atoms, 96 k-points, spin-polarised): 1.9 min on 16 vCPUs (Intel Xeon)."]}}